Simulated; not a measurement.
{"material": "amorphous SiO₂/largely crystalline HfO₂ with an oxide layer of 75% Mo and 25% Ba", "family": "dipole layers between amorphous silica and largely crystalline hafnia", "design": {"dopant": "Mo", "codopant": "Ba", "share": 25}, "added_cations_1e14_per_cm2": {"Ba": 1.81, "Mo": 5.44}, "method": "Learned potentials made this structure. NEP89 quenched the two films, and PET-MAD relaxed them, and then, with every mass set to 25 u, melted the middle of the stack at 5000 K, held it at 3200 K for 4.5 ps, cooled it to 1400 K in 9 ps and then to 100 K, and relaxed it. r²SCAN at 500 eV (PAW, Γ point, dipole correction) then relaxed it for up to 12 steps, towards 0.12 eV/Å. Atoms tagged 0 stayed where the potentials put them, and those tagged 2 moved as one body. The undoped stacks' and crystalline oxides' values were calculated beforehand in the DFT code, with the same PAW files. A threshold shift is the vacuum step of a blank, which is the same stack with a layer of HfO₂, less this stack's.", "check_against_measurements": "This method missed its check: for six elements, differences between mean shifts were 0.32 V off, where 0.25 was allowed and predicting no change gives 0.44. That supports a large change's direction, and not its size. The other quantities are unchecked. No measured shift was compared for Ba. No measured shift was compared for Mo.", "limits": "There is no silicon channel, gate metal or fixed charge, and the layer was put at the interface by hand. The potentials have no explicit long-range electrostatics. PET-MAD's energies favour large dipoles more than r²SCAN's do, so it probably exaggerates differences between layers. The slab's free faces can set its gap. The melt's height is fixed by an assumed volume for each oxide, which the added thickness mostly repeats.", "note": "This is one small glass. Its step scatters from glass to glass by 0.6 to 1.2 V, depending on the layer, so only the mean of many is a prediction. A state's shares are as the DFT code divides it among the atoms, and another division would give other shares.", "zero_of_the_shifts": "The blank only adds HfO₂ to HfO₂, which should shift nothing, yet its vacuum step lies 0.26 ± 0.05 V from that of the stack with no layer, for an unknown cause. So the zero of these shifts is unsure by about that much, and those from the blank were mostly more negative than the measured ones.", "threshold_shift_of_all_cells_V": {"mean": -0.727, "standard_error": 0.089, "cells": 125, "mean_from_the_stack_with_no_layer": -0.458}, "r2SCAN": {"vacuum_step_hafnia_less_silica_eV": -0.605, "slab_gap_eV": 1.731, "highest_filled_state_shares": {"O": 0.95, "Si": 0.0, "Hf": 0.05, "Mo": 0.0, "Ba": 0.0}, "lowest_empty_state_shares": {"O": 0.39, "Si": 0.01, "Hf": 0.01, "Mo": 0.59, "Ba": 0.0}, "threshold_shift_V": -1.291, "largest_force_left_eV_per_angstrom": 0.103, "dopants": {"Ba": {"effective_coordination_number": 6.55, "oxygen_bond_angstrom": 2.747, "share_of_its_oxygens_on_Si": 0.17, "share_of_its_oxygens_on_Hf": 0.42}, "Mo": {"effective_coordination_number": 4.3, "oxygen_bond_angstrom": 1.811, "share_of_its_oxygens_on_Si": 0.08, "share_of_its_oxygens_on_Hf": 0.54}}, "Si_O_Si_bridges": 46, "oxygens_on_one_Si": 4, "O_O_bonds": 0}, "structure_from_the_learned_potentials": {"cell_angstrom": [10.5, 10.5, 31.0], "elements": "O O O O Si Si O Si Si Si Si O O Si O O O O Si O O O Si O O O Si Si O Si Si Si Si O O O O Si O O O Si O Si O O O O Si O O O O O O Si Si O Si O O O O O Si O O O O Si O O Hf O O O O O O O O O O O O O O Hf O Hf O Hf O O Hf O O O O O Hf Hf O Hf O O O O O Hf O Hf Hf Hf O Hf O Hf O Hf O O O O O O Hf Hf Hf O Hf O O O Hf Hf Hf O O O O Hf Hf O O O O O O O O O O Mo Mo O O O Ba O O O O Mo O Mo O O Mo O Mo Ba", "tags": "1110011010111111010010010010010001010111011110111000001101001110101001011121111211222112221122121211212122222221122212121212111222121121211211121111111111111111111111111111", "positions_angstrom": [[1.227, 3.274, 10.782], [0.474, 6.747, 13.582], [0.875, 4.207, 13.22], [1.158, 9.436, 7.487], [10.282, 9.322, 8.293], [7.009, 5.582, 12.539], [4.253, 0.183, 13.801], [3.871, 9.848, 6.801], [0.633, 2.923, 12.274], [7.702, 5.45, 6.753], [3.977, 0.163, 9.724], [4.342, 6.76, 11.144], [1.267, 5.864, 11.197], [9.466, 7.404, 13.561], [4.142, 8.171, 13.324], [9.531, 2.597, 12.232], [6.388, 6.367, 6.553], [0.082, 0.172, 11.686], [8.786, 3.986, 9.146], [4.925, 8.612, 6.631], [10.176, 4.735, 9.407], [4.45, 1.598, 9.123], [5.206, 7.167, 7.314], [8.101, 9.989, 10.697], [5.641, 7.363, 8.879], [8.546, 9.056, 5.713], [4.256, 6.683, 12.76], [4.771, 2.083, 7.609], [7.656, 3.997, 6.018], [1.147, 4.722, 10.044], [1.164, 9.407, 5.875], [3.706, 4.853, 8.209], [9.131, 0.048, 6.116], [4.874, 4.919, 9.363], [3.899, 6.18, 7.274], [7.972, 3.448, 10.374], [9.299, 10.493, 7.746], [7.971, 2.848, 11.856], [6.558, 9.746, 12.816], [5.642, 6.018, 13.336], [9.624, 7.906, 7.833], [9.59, 9.515, 11.162], [2.951, 5.857, 13.241], [6.719, 0.015, 11.362], [5.367, 10.198, 10.511], [0.422, 7.996, 5.467], [2.739, 0.216, 10.798], [6.803, 6.014, 10.977], [5.465, 6.266, 10.071], [3.931, 3.467, 7.378], [6.352, 2.299, 7.477], [4.395, 0.877, 6.566], [0.125, 0.099, 5.41], [2.744, 9.601, 5.616], [9.421, 8.383, 12.273], [1.66, 0.302, 12.035], [9.46, 7.758, 6.197], [8.276, 6.284, 13.261], [7.792, 2.586, 6.824], [8.871, 6.288, 5.977], [7.204, 3.986, 12.72], [8.848, 3.205, 14.736], [9.239, 7.968, 15.02], [8.246, 1.367, 5.834], [3.273, 9.342, 14.015], [8.867, 2.793, 8.035], [1.627, 1.745, 12.772], [2.251, 5.004, 8.908], [7.91, 5.144, 8.358], [1.396, 5.678, 12.811], [3.472, 9.816, 8.389], [10.431, 9.093, 9.856], [1.67, 2.466, 19.37], [4.739, 7.202, 16.919], [1.461, 9.487, 25.588], [6.119, 9.26, 18.346], [6.056, 3.168, 15.757], [0.565, 5.601, 21.736], [3.228, 6.065, 21.896], [6.704, 5.988, 25.59], [0.63, 9.884, 21.618], [0.202, 0.037, 16.577], [1.776, 7.736, 23.771], [9.519, 9.491, 25.538], [9.515, 5.996, 25.545], [5.654, 2.336, 21.476], [7.123, 6.309, 18.797], [5.556, 0.739, 25.159], [4.306, 4.246, 23.578], [8.148, 5.992, 24.068], [3.286, 9.3, 21.767], [4.843, 7.794, 21.54], [4.306, 0.739, 23.573], [7.031, 4.241, 23.775], [1.844, 5.938, 20.374], [7.03, 0.74, 23.774], [5.692, 5.894, 21.837], [4.262, 5.999, 25.536], [3.066, 4.202, 19.943], [4.979, 0.637, 16.249], [5.56, 4.24, 25.162], [4.298, 0.837, 21.509], [7.03, 7.74, 23.777], [4.389, 4.164, 21.488], [1.779, 0.739, 23.771], [9.558, 0.74, 23.584], [9.518, 2.49, 25.539], [6.704, 9.49, 25.59], [1.776, 4.242, 23.765], [2.894, 9.488, 24.054], [4.263, 9.491, 25.528], [9.71, 0.669, 21.504], [4.515, 9.347, 17.188], [0.313, 0.738, 25.165], [9.557, 4.242, 23.585], [5.555, 7.74, 25.163], [0.398, 2.437, 21.113], [0.314, 4.239, 25.166], [2.932, 0.95, 20.087], [0.311, 7.737, 25.169], [4.247, 6.89, 19.702], [1.46, 5.985, 25.589], [8.286, 9.743, 21.799], [1.46, 2.492, 25.582], [0.611, 4.46, 19.397], [3.2, 2.569, 22.037], [7.154, 2.578, 20.161], [2.896, 5.99, 24.057], [8.146, 9.49, 24.067], [4.263, 2.491, 25.527], [9.823, 4.121, 21.469], [6.704, 2.49, 25.586], [5.603, 9.84, 21.014], [1.965, 9.638, 13.123], [8.148, 2.49, 24.065], [1.919, 9.542, 20.174], [2.895, 2.492, 24.052], [5.952, 4.345, 20.067], [8.455, 4.196, 19.87], [9.558, 7.737, 23.584], [0.58, 0.449, 19.283], [4.708, 2.39, 17.27], [7.313, 9.51, 19.934], [4.305, 7.738, 23.575], [3.064, 9.036, 15.558], [9.609, 6.226, 17.934], [9.001, 9.433, 18.405], [8.21, 4.048, 17.176], [6.794, 7.696, 20.779], [4.856, 4.517, 17.577], [2.414, 5.96, 17.835], [7.187, 1.107, 14.675], [0.443, 4.506, 16.463], [7.091, 5.798, 20.469], [5.971, 10.396, 14.457], [10.31, 2.445, 18.187], [5.863, 1.945, 18.729], [1.332, 7.707, 19.714], [0.858, 7.951, 16.705], [8.319, 0.923, 19.802], [6.99, 1.557, 11.791], [8.379, 2.514, 21.936], [3.014, 9.342, 18.356], [9.984, 4.516, 17.849], [8.367, 5.763, 21.799], [7.782, 2.724, 15.945], [2.823, 2.393, 17.733], [8.271, 1.305, 17.007], [4.116, 6.025, 18.094], [6.159, 8.975, 15.429], [9.764, 0.502, 17.921], [7.39, 6.717, 16.259]]}, "structure_after_r2SCAN": {"cell_angstrom": [10.5, 10.5, 31.0], "elements": "O O O O Si Si O Si Si Si Si O O Si O O O O Si O O O Si O O O Si Si O Si Si Si Si O O O O Si O O O Si O Si O O O O Si O O O O O O Si Si O Si O O O O O Si O O O O Si O O Hf O O O O O O O O O O O O O O Hf O Hf O Hf O O Hf O O O O O Hf Hf O Hf O O O O O Hf O Hf Hf Hf O Hf O Hf O Hf O O O O O O Hf Hf Hf O Hf O O O Hf Hf Hf O O O O Hf Hf O O O O O O O O O O Mo Mo O O O Ba O O O O Mo O Mo O O Mo O Mo Ba", "tags": "1110011010111111010010010010010001010111011110111000001101001110101001011121111211222112221122121211212122222221122212121212111222121121211211121111111111111111111111111111", "positions_angstrom": [[1.203, 3.282, 10.789], [0.472, 6.758, 13.57], [0.921, 4.224, 13.225], [1.158, 9.436, 7.487], [10.282, 9.322, 8.293], [7.011, 5.632, 12.556], [4.25, 0.271, 13.852], [3.871, 9.848, 6.801], [0.642, 2.939, 12.295], [7.702, 5.45, 6.753], [3.992, 0.163, 9.734], [4.358, 6.844, 11.165], [1.262, 5.868, 11.19], [9.48, 7.436, 13.593], [4.166, 8.217, 13.412], [9.535, 2.621, 12.299], [6.388, 6.367, 6.553], [0.11, 0.193, 11.681], [8.786, 3.986, 9.146], [4.925, 8.612, 6.631], [10.181, 4.736, 9.381], [4.45, 1.598, 9.123], [5.206, 7.167, 7.314], [8.089, 10.018, 10.772], [5.641, 7.363, 8.879], [8.546, 9.056, 5.713], [4.266, 6.751, 12.783], [4.771, 2.083, 7.609], [7.656, 3.997, 6.018], [1.14, 4.726, 10.04], [1.164, 9.407, 5.875], [3.706, 4.853, 8.209], [9.131, 0.048, 6.116], [4.851, 4.942, 9.389], [3.899, 6.18, 7.274], [8.014, 3.469, 10.401], [9.299, 10.493, 7.746], [7.984, 2.888, 11.89], [6.549, 9.872, 12.925], [5.641, 6.062, 13.346], [9.624, 7.906, 7.833], [9.591, 9.545, 11.188], [2.96, 5.908, 13.226], [6.712, 0.058, 11.44], [5.374, 10.229, 10.556], [0.422, 7.996, 5.467], [2.752, 0.228, 10.802], [6.793, 6.034, 10.985], [5.452, 6.292, 10.09], [3.931, 3.467, 7.378], [6.352, 2.299, 7.477], [4.395, 0.877, 6.566], [0.125, 0.099, 5.41], [2.744, 9.601, 5.616], [9.45, 8.434, 12.318], [1.682, 0.318, 12.048], [9.46, 7.758, 6.197], [8.272, 6.349, 13.261], [7.792, 2.586, 6.824], [8.871, 6.288, 5.977], [7.218, 4.038, 12.734], [8.844, 3.397, 14.802], [9.267, 7.997, 15.056], [8.246, 1.367, 5.834], [3.303, 9.418, 14.07], [8.867, 2.793, 8.035], [1.645, 1.764, 12.779], [2.251, 5.004, 8.908], [7.91, 5.144, 8.358], [1.406, 5.703, 12.806], [3.472, 9.816, 8.389], [10.392, 9.107, 9.862], [1.662, 2.707, 19.496], [4.77, 7.434, 17.072], [1.437, 9.756, 25.738], [6.094, 9.53, 18.477], [6.054, 3.413, 15.824], [0.551, 5.848, 21.828], [3.207, 6.353, 22.026], [6.679, 6.258, 25.74], [0.59, 10.174, 21.706], [0.158, 0.275, 16.679], [1.751, 8.006, 23.921], [9.495, 9.761, 25.688], [9.491, 6.265, 25.695], [5.621, 2.592, 21.554], [7.17, 6.596, 18.953], [5.532, 1.008, 25.309], [4.282, 4.515, 23.728], [8.124, 6.261, 24.218], [3.256, 9.566, 21.902], [4.802, 8.03, 21.693], [4.282, 1.008, 23.722], [7.007, 4.51, 23.925], [1.837, 6.2, 20.488], [7.006, 1.009, 23.924], [5.68, 6.15, 21.99], [4.238, 6.268, 25.686], [3.078, 4.48, 20.068], [4.961, 0.853, 16.302], [5.536, 4.51, 25.312], [4.268, 1.097, 21.663], [7.006, 8.01, 23.927], [4.382, 4.422, 21.63], [1.755, 1.008, 23.92], [9.534, 1.01, 23.734], [9.493, 2.759, 25.689], [6.68, 9.76, 25.74], [1.752, 4.512, 23.915], [2.87, 9.757, 24.204], [4.238, 9.761, 25.677], [9.654, 0.95, 21.659], [4.514, 9.565, 17.296], [0.289, 1.008, 25.315], [9.533, 4.512, 23.735], [5.531, 8.009, 25.313], [0.354, 2.704, 21.218], [0.29, 4.509, 25.316], [2.912, 1.212, 20.229], [0.287, 8.007, 25.319], [4.24, 7.137, 19.829], [1.436, 6.254, 25.739], [8.249, 10.018, 21.942], [1.436, 2.762, 25.732], [0.64, 4.72, 19.451], [3.18, 2.843, 22.177], [7.139, 2.857, 20.264], [2.872, 6.26, 24.207], [8.122, 9.76, 24.216], [4.239, 2.76, 25.676], [9.784, 4.387, 21.621], [6.68, 2.759, 25.736], [5.576, 10.122, 21.127], [2.0, 9.67, 13.148], [8.124, 2.759, 24.215], [1.902, 9.808, 20.301], [2.871, 2.761, 24.202], [5.936, 4.628, 20.19], [8.442, 4.468, 20.003], [9.534, 8.007, 23.734], [0.612, 0.704, 19.336], [4.693, 2.643, 17.336], [7.277, 9.759, 20.089], [4.281, 8.008, 23.724], [3.087, 9.161, 15.624], [9.624, 6.42, 17.925], [9.004, 9.674, 18.56], [8.238, 4.23, 17.249], [6.756, 7.959, 20.952], [4.853, 4.748, 17.666], [2.424, 6.225, 17.933], [7.139, 1.353, 14.699], [0.498, 4.653, 16.533], [7.083, 6.071, 20.615], [5.963, 10.582, 14.569], [10.262, 2.689, 18.312], [5.877, 2.244, 18.776], [1.328, 7.97, 19.814], [0.851, 8.211, 16.85], [8.292, 1.183, 19.923], [6.988, 1.616, 11.808], [8.334, 2.785, 22.069], [3.014, 9.616, 18.452], [10.026, 4.709, 17.906], [8.346, 6.03, 21.948], [7.771, 2.926, 16.009], [2.824, 2.646, 17.869], [8.255, 1.505, 17.067], [4.119, 6.252, 18.231], [6.238, 9.2, 15.571], [9.738, 0.741, 18.039], [7.393, 6.873, 16.377]]}, "run_times": ["melt and quench of 2 cells with the learned potential PET-MAD, 64 runs (172 atoms): 2,215 to 5,011 s each on 4 vCPUs (AMD EPYC, Intel Xeon).", "r²SCAN relaxation, 128 runs (172 atoms): 112 to 2,247 s each on 16 vCPUs (AMD EPYC, Intel Xeon).", "HSE06 single point, 4 runs (172 atoms): 556 to 752 s each on 16 vCPUs (AMD EPYC, Intel Xeon)."]}